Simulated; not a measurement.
{"formula": "Sc4Co2RhZn", "space_group": "R-3m", "property": "relaxed structure and formation energy", "method": {"name": "r²SCAN", "program": "dft", "known_error": "On magnetic metals in our tests, it missed measured formation enthalpies by 0.08 eV per atom and volumes by 2% on average. Its competing phases and elements may have used any of our builds. Put on one zero, their energies agreed within 0.13 meV per atom in nine of ten, but about one magnetic run in fifty ended in another state."}, "notes": ["A learned potential took the relaxation's first steps, and DFT finished it. No distortion of lower symmetry was looked for, except any that an order of spins or orbitals brings, so the crystal may be unstable against one.", "The hull is built from a list of measured and predicted phases of these elements, in the same method. Most of those were relaxed by a learned potential and then loosely by DFT, which in a few left the potential's cell as it was.", "In our tests the cohesive energies of 22 transition metals missed by 0.4 eV per atom on average, and a compound carries its elements' errors in proportion.", "The states at the Fermi level are averaged over about 0.1 eV.", "A label such as Sc1 counts that element's sites, in the structure's order.", "Our list of phases has no other structure of this formula, so none was compared.", "r²SCAN puts the magnetic metals Cr, Fe and Co too low in energy beside many of their compounds, so one that has been made can seem unstable, most of all where that element is among its competing phases. In our tests, the formation energies of CoSb, Co₂P, Zr₂Co, HfCo₂, FeGe, FeSi and Cr₃Si lay about 0.1 to 0.2 eV per atom above measured ones, but those of Pt's alloys with Cr or Fe (CrPt₃, FePt, FePt₃ and Fe₃Pt) lay about as far below.", "r²SCAN can give a metal moments that are too large, or that the real one lacks, and can choose the wrong order."], "caution": "Some of these results are doubtful; see the notes after them.", "values": {"formation_energy_eV_per_atom": -0.504, "energy_above_hull_meV_per_atom": 30, "cohesive_energy_eV_per_atom": 4.56, "band_gap_eV": 0.0, "states_at_fermi_level_per_eV_per_atom": 0.34, "unenhanced_sommerfeld_coefficient_mJ_per_K2_per_mol_of_atoms": 0.8, "density_g_per_cm3": 5.81, "volume_Å3_per_atom": 16.64, "magnetic_order": "antiferromagnetic", "kind_of_order_is_decided_in_this_method": true, "net_moment_μB_per_formula_unit": 0.0, "dimensions_of_bonding": 3, "is_polar": false, "nearest_neighbours_Å": {"Sc–Rh": 2.73, "Sc–Co": 2.76, "Sc–Zn": 2.8}, "neighbours": {"Sc1": "1 Rh at 2.73 Å, 4 Co (3 at 2.76 and 1 at 2.84 Å), 3 Zn at 2.80 Å and 6 Sc (3 at 3.21 and 3 at 3.29 Å)", "Sc2": "4 Co (1 at 2.77 and 3 at 2.80 Å), 3 Rh at 2.77 Å, 1 Zn at 2.83 Å and 6 Sc (3 at 3.17 and 3 at 3.21 Å)", "Co": "8 Sc at 2.76 to 2.84 Å, 3 Zn at 3.21 Å and 3 Rh at 3.23 Å", "Rh": "8 Sc (2 at 2.73 and 6 at 2.77 Å) and 6 Co at 3.23 Å", "Zn": "8 Sc (6 at 2.80 and 2 at 2.83 Å) and 6 Co at 3.21 Å"}, "lowest_mixture_of_other_formulas": [{"formula": "Sc3Co2Zn", "space_group": "P4/mmm", "share_of_atoms": 0.375, "formation_energy_eV_per_atom": -0.353, "structure_is_from": "OQMD"}, {"formula": "Sc3CoRh2", "space_group": "P4/mmm", "share_of_atoms": 0.375, "formation_energy_eV_per_atom": -0.818, "structure_is_from": "Alexandria"}, {"formula": "Sc2CoZn", "space_group": "P4/mmm", "share_of_atoms": 0.25, "formation_energy_eV_per_atom": -0.376, "structure_is_from": "Alexandria"}], "energy_above_that_mixture_meV_per_atom": 30}, "structure": {"cell": {"a": 4.543, "c": 22.345}, "sites": [["Sc", "6c", 0, 0, 0.1224], ["Sc", "6c", 0, 0, 0.3731], ["Co", "6c", 0, 0, 0.2492], ["Rh", "3a", 0, 0, 0], ["Zn", "3b", 0, 0, 0.5]], "relaxed_in": "r²SCAN", "before_relaxation": {"source": "a calculated one from the Alexandria database", "space_group": "R-3m", "cell": {"a": 4.528, "c": 22.272}, "sites": [["Sc", "6c", 0, 0, 0.1228], ["Sc", "6c", 0, 0, 0.3735], ["Co", "6c", 0, 0, 0.2494], ["Rh", "3a", 0, 0, 0], ["Zn", "3b", 0, 0, 0.5]]}}, "notes_on_the_results": {"notes": ["The formation energy is relative to hcp Sc (ferromagnetic in r²SCAN, unlike the real metal; the moments lower that metal by about 40 meV per Sc atom), ferromagnetic fcc Co (lower in r²SCAN than its usual form), fcc Rh and hcp Zn.", "In its magnetic order, a distortion shifts atoms by up to 0.01 Å, which is averaged out in the structure that is given."]}, "run_times": {"relaxation_and_ground_state": ["The learned potential PET-OMat, first guess at the structure, which DFT may not use (8 atoms): 8 s on 4 vCPUs (AMD EPYC).", "r²SCAN single point, 6 runs: from 9 s (8 atoms, 64 k-points, spin-polarised) to 29 s (16 atoms, 128 k-points, spin-polarised, light settings) on 4 vCPUs (AMD EPYC), summing to 90 s.", "r²SCAN single point, 8 runs (spin-polarised): from 14 s (16 atoms, 128 k-points, light settings) to 29 s (16 atoms, 384 k-points) on 16 vCPUs (AMD EPYC), summing to 2.5 min.", "r²SCAN relaxation, 4 runs (spin-polarised): from 12 s (8 atoms, 256 k-points, 5 steps) to 24 s (16 atoms, 128 k-points, 5 steps) on 16 vCPUs (AMD EPYC), summing to 72 s.", "r²SCAN single point with band energies (16 atoms, 384 k-points, bands at 276 k-points, spin-polarised): 73 s on 16 vCPUs (AMD EPYC).", "Together these used 85 vCPU-minutes."]}}